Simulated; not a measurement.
{"material": "amorphous SiO₂/largely crystalline HfO₂ with an oxide layer of 75% Sr and 25% Te", "family": "dipole layers between amorphous silica and largely crystalline hafnia", "design": {"dopant": "Te", "codopant": "Sr", "share": 75}, "added_cations_1e14_per_cm2": {"Sr": 5.44, "Te": 1.81}, "method": "Learned potentials made this structure. NEP89 quenched the two films, and PET-MAD relaxed them, and then, with every mass set to 25 u, melted the middle of the stack at 5000 K, held it at 3200 K for 4.5 ps, cooled it to 1400 K in 9 ps and then to 100 K, and relaxed it. r²SCAN at 500 eV (PAW, Γ point, dipole correction) then relaxed it for up to 12 steps, towards 0.12 eV/Å. Atoms tagged 0 stayed where the potentials put them, and those tagged 2 moved as one body. The undoped stacks' and crystalline oxides' values were calculated beforehand in the DFT code, with the same PAW files. A threshold shift is the vacuum step of a blank, which is the same stack with a layer of HfO₂, less this stack's.", "check_against_measurements": "This method missed its check: for six elements, differences between mean shifts were 0.32 V off, where 0.25 was allowed and predicting no change gives 0.44. That supports a large change's direction, and not its size. The other quantities are unchecked. Measured with Sr alone, in other stacks: the most negative of five caps of unknown dose (Kirsch et al., Applied Physics Letters, 2008), whose shifts were 0.25 to 0.6 V in size (Sivasubramani et al., VLSI Symposium 2007). No measured shift was compared for Te.", "limits": "There is no silicon channel, gate metal or fixed charge, and the layer was put at the interface by hand. The potentials have no explicit long-range electrostatics. PET-MAD's energies favour large dipoles more than r²SCAN's do, so it probably exaggerates differences between layers. The slab's free faces can set its gap. The melt's height is fixed by an assumed volume for each oxide, which the added thickness mostly repeats.", "note": "This is one small glass. Its step scatters from glass to glass by 0.6 to 1.2 V, depending on the layer, so only the mean of many is a prediction. A state's shares are as the DFT code divides it among the atoms, and another division would give other shares.", "zero_of_the_shifts": "The blank only adds HfO₂ to HfO₂, which should shift nothing, yet its vacuum step lies 0.26 ± 0.05 V from that of the stack with no layer, for an unknown cause. So the zero of these shifts is unsure by about that much, and those from the blank were mostly more negative than the measured ones.", "threshold_shift_of_all_cells_V": {"mean": -1.175, "standard_error": 0.09, "cells": 128, "mean_from_the_stack_with_no_layer": -0.911}, "r2SCAN": {"vacuum_step_hafnia_less_silica_eV": -0.524, "slab_gap_eV": 3.397, "highest_filled_state_shares": {"Si": 0.0, "O": 0.93, "Hf": 0.07, "Sr": 0.0, "Te": 0.0}, "lowest_empty_state_shares": {"Si": 0.0, "O": 0.46, "Hf": 0.09, "Sr": 0.01, "Te": 0.43}, "threshold_shift_V": -1.341, "largest_force_left_eV_per_angstrom": 0.119, "dopants": {"Sr": {"effective_coordination_number": 5.82, "oxygen_bond_angstrom": 2.585, "share_of_its_oxygens_on_Si": 0.34, "share_of_its_oxygens_on_Hf": 0.66}, "Te": {"effective_coordination_number": 2.99, "oxygen_bond_angstrom": 1.905, "share_of_its_oxygens_on_Si": 0.17, "share_of_its_oxygens_on_Hf": 0.5}}, "Si_O_Si_bridges": 44, "oxygens_on_one_Si": 8, "O_O_bonds": 0}, "structure_from_the_learned_potentials": {"cell_angstrom": [10.5, 10.5, 29.0], "elements": "Si O O O O Si O Si O O O O O O O O Si O O O O Si Si O Si Si Si Si O O O O O O O O O Si O O O Si Si O O O Si O Si Si Si Si O O Si O O O O O O O Si Si O O Si Si O Si O O O O O O O Hf O O O O O O Hf Hf Hf Hf Hf Hf Hf O O Hf Hf Hf Hf Hf Hf Hf Hf Hf Hf O O O O O Hf O O O Hf O O Hf O O O O O O O O O O O O O Hf O O Hf O O O O O Hf O O O O O O Sr O Sr Sr Sr O O O O O Sr O Te Te Sr O O", "tags": "000001100110010111111111100010001000000110111110011101001001010011111110221112121112121112222121111112212212211121221112221222122211222211122112111111111111111111", "positions_angstrom": [[9.438, 1.567, 7.174], [3.667, 6.087, 7.334], [10.252, 8.343, 5.554], [7.912, 2.169, 7.327], [0.241, 3.894, 8.456], [0.891, 7.128, 11.135], [4.857, 3.66, 15.372], [0.986, 3.529, 7.082], [6.335, 0.138, 7.089], [7.998, 7.436, 13.383], [9.098, 2.346, 12.486], [3.45, 8.221, 8.857], [4.907, 9.695, 5.197], [1.893, 1.819, 10.526], [9.073, 8.654, 8.053], [2.346, 7.812, 11.121], [8.378, 3.555, 11.716], [8.406, 4.848, 12.698], [0.88, 5.658, 10.387], [7.482, 9.036, 15.797], [3.445, 10.22, 11.282], [6.17, 7.135, 10.525], [2.187, 0.878, 14.115], [0.709, 1.33, 13.625], [10.177, 4.963, 9.498], [6.342, 1.71, 7.444], [2.511, 9.424, 8.267], [1.383, 8.343, 5.757], [0.516, 6.76, 12.694], [2.467, 2.821, 7.204], [5.47, 8.047, 7.137], [5.261, 2.635, 6.628], [2.904, 1.221, 15.558], [9.355, 0.16, 6.394], [1.267, 4.969, 6.408], [10.402, 2.577, 6.318], [9.43, 6.233, 8.794], [3.481, 10.419, 5.609], [10.253, 1.352, 8.568], [1.593, 10.152, 9.336], [5.419, 6.448, 9.256], [2.72, 5.62, 6.087], [3.206, 8.521, 14.575], [9.21, 4.054, 10.417], [6.052, 1.878, 9.026], [5.163, 8.327, 10.97], [3.2, 1.32, 11.384], [7.583, 8.795, 5.809], [6.082, 9.27, 6.274], [6.062, 1.823, 10.642], [3.676, 8.637, 11.581], [9.065, 7.706, 9.349], [2.229, 6.995, 5.323], [10.297, 0.49, 11.164], [9.071, 9.065, 6.465], [2.196, 9.582, 5.038], [0.238, 0.262, 17.036], [1.453, 8.596, 7.363], [3.56, 4.339, 5.421], [7.614, 7.726, 10.084], [3.37, 10.364, 7.249], [10.241, 8.04, 10.44], [4.518, 7.212, 8.146], [3.714, 2.834, 6.108], [6.846, 3.177, 11.275], [6.386, 5.362, 14.238], [9.876, 0.911, 12.724], [7.338, 6.039, 13.125], [6.506, 0.542, 11.403], [0.675, 0.878, 9.867], [4.466, 2.254, 10.979], [3.457, 1.497, 5.178], [0.188, 9.962, 21.935], [3.692, 2.188, 22.143], [2.216, 9.766, 14.092], [8.204, 3.386, 15.803], [5.35, 3.397, 20.235], [7.191, 0.716, 23.524], [5.366, 8.635, 20.379], [7.187, 9.961, 21.937], [5.19, 6.112, 16.935], [3.998, 8.37, 18.209], [1.952, 8.652, 20.309], [5.439, 7.122, 23.955], [7.097, 9.624, 19.742], [3.69, 0.714, 23.522], [0.211, 4.404, 19.664], [7.149, 2.949, 19.374], [1.51, 1.616, 17.203], [1.939, 8.553, 22.419], [8.94, 3.306, 22.439], [8.938, 4.68, 23.908], [1.941, 1.866, 23.959], [6.68, 4.668, 16.248], [5.44, 8.552, 22.419], [3.641, 9.662, 19.686], [9.982, 3.932, 16.375], [8.452, 6.491, 18.203], [4.768, 2.02, 16.325], [5.539, 8.095, 16.979], [3.649, 2.29, 19.706], [7.189, 5.972, 23.534], [3.689, 5.973, 23.533], [7.821, 0.972, 19.334], [8.939, 7.121, 23.954], [5.438, 9.927, 23.886], [0.114, 5.421, 14.984], [1.937, 4.68, 23.908], [5.441, 3.304, 22.44], [3.476, 2.774, 17.777], [9.441, 6.098, 20.015], [1.188, 3.13, 15.83], [0.189, 5.972, 23.532], [10.168, 5.199, 17.819], [3.688, 4.712, 21.954], [0.19, 0.716, 23.522], [7.038, 7.91, 18.491], [7.353, 4.715, 18.377], [4.892, 0.737, 19.824], [0.188, 4.714, 21.953], [5.439, 4.68, 23.908], [7.19, 4.714, 21.953], [6.147, 0.894, 15.25], [0.19, 2.19, 22.144], [8.942, 9.925, 23.887], [1.938, 7.122, 23.953], [1.605, 5.981, 19.519], [3.69, 7.436, 22.138], [0.188, 7.435, 22.136], [8.94, 8.551, 22.42], [8.959, 8.898, 20.274], [6.259, 2.595, 17.519], [1.941, 3.304, 22.439], [8.94, 1.864, 23.961], [7.189, 7.435, 22.136], [7.192, 2.19, 22.145], [4.536, 8.903, 15.43], [8.065, 6.154, 16.277], [0.31, 7.538, 19.693], [5.442, 1.865, 23.962], [1.941, 9.927, 23.888], [1.937, 3.268, 20.327], [2.366, 0.718, 19.05], [3.685, 9.961, 21.934], [3.14, 1.635, 12.996], [2.87, 5.271, 16.069], [2.292, 7.411, 15.221], [6.754, 9.583, 13.278], [10.238, 0.727, 19.768], [9.832, 8.065, 15.106], [9.076, 10.297, 13.507], [8.999, 3.28, 20.292], [0.183, 2.799, 18.224], [10.027, 7.829, 17.944], [2.586, 4.896, 13.562], [4.074, 6.183, 19.856], [6.142, 10.175, 17.713], [7.492, 0.298, 16.486], [0.749, 4.898, 13.287], [4.77, 4.061, 12.908], [3.94, 8.217, 13.112], [6.306, 6.09, 11.761]]}, "structure_after_r2SCAN": {"cell_angstrom": [10.5, 10.5, 29.0], "elements": "Si O O O O Si O Si O O O O O O O O Si O O O O Si Si O Si Si Si Si O O O O O O O O O Si O O O Si Si O O O Si O Si Si Si Si O O Si O O O O O O O Si Si O O Si Si O Si O O O O O O O Hf O O O O O O Hf Hf Hf Hf Hf Hf Hf O O Hf Hf Hf Hf Hf Hf Hf Hf Hf Hf O O O O O Hf O O O Hf O O Hf O O O O O O O O O O O O O Hf O O Hf O O O O O Hf O O O O O O Sr O Sr Sr Sr O O O O O Sr O Te Te Sr O O", "tags": "000001100110010111111111100010001000000110111110011101001001010011111110221112121112121112222121111112212212211121221112221222122211222211122112111111111111111111", "positions_angstrom": [[9.438, 1.567, 7.174], [3.667, 6.087, 7.334], [10.252, 8.343, 5.554], [7.912, 2.169, 7.327], [0.241, 3.894, 8.456], [0.911, 7.173, 11.088], [4.571, 4.098, 15.369], [0.986, 3.529, 7.082], [6.335, 0.138, 7.089], [7.818, 7.643, 13.277], [8.914, 2.463, 12.442], [3.45, 8.221, 8.857], [4.907, 9.695, 5.197], [1.86, 1.893, 10.452], [9.073, 8.654, 8.053], [2.338, 7.93, 11.106], [8.287, 3.725, 11.693], [8.234, 4.977, 12.732], [0.984, 5.736, 10.278], [7.141, 9.568, 15.722], [3.451, 10.376, 11.253], [6.134, 7.226, 10.509], [2.021, 1.215, 14.063], [0.547, 1.615, 13.556], [10.237, 5.008, 9.495], [6.342, 1.71, 7.444], [2.511, 9.424, 8.267], [1.383, 8.343, 5.757], [0.471, 6.812, 12.598], [2.467, 2.821, 7.204], [5.47, 8.047, 7.137], [5.261, 2.635, 6.628], [2.554, 1.717, 15.53], [9.355, 0.16, 6.394], [1.267, 4.969, 6.408], [10.402, 2.577, 6.318], [9.43, 6.233, 8.794], [3.481, 10.419, 5.609], [10.253, 1.352, 8.568], [1.591, 10.168, 9.333], [5.406, 6.481, 9.264], [2.72, 5.62, 6.087], [3.098, 8.934, 14.503], [9.274, 4.195, 10.497], [5.995, 1.914, 8.998], [5.14, 8.438, 10.952], [3.163, 1.47, 11.344], [7.583, 8.795, 5.809], [6.082, 9.27, 6.274], [6.007, 1.992, 10.61], [3.646, 8.786, 11.547], [9.06, 7.706, 9.344], [2.229, 6.995, 5.323], [10.254, 0.594, 11.161], [9.071, 9.065, 6.465], [2.196, 9.582, 5.038], [-0.275, 1.064, 17.163], [1.453, 8.596, 7.363], [3.56, 4.339, 5.421], [7.596, 7.759, 10.059], [3.37, 10.364, 7.249], [10.245, 8.081, 10.394], [4.518, 7.212, 8.146], [3.714, 2.834, 6.108], [6.794, 3.368, 11.134], [6.181, 5.65, 14.208], [9.75, 1.08, 12.677], [7.19, 6.214, 13.094], [6.45, 0.727, 11.391], [0.665, 0.902, 9.862], [4.417, 2.417, 10.941], [3.457, 1.497, 5.178], [-0.284, 10.918, 21.819], [3.22, 3.144, 22.027], [2.073, 10.112, 13.99], [7.848, 3.867, 15.949], [4.849, 4.296, 20.132], [6.719, 1.672, 23.408], [4.921, 9.567, 20.259], [6.715, 10.918, 21.82], [4.933, 6.804, 16.834], [3.578, 9.222, 18.097], [1.477, 9.579, 20.185], [4.967, 8.079, 23.838], [6.671, 10.481, 19.611], [3.218, 1.67, 23.406], [-0.203, 5.314, 19.578], [6.699, 3.769, 19.386], [1.056, 2.343, 17.034], [1.467, 9.509, 22.303], [8.468, 4.262, 22.323], [8.466, 5.636, 23.792], [1.468, 2.822, 23.843], [6.328, 5.172, 16.256], [4.967, 9.509, 22.303], [3.178, 10.538, 19.569], [9.541, 4.731, 16.351], [8.05, 7.245, 18.054], [4.479, 2.502, 16.405], [5.132, 8.788, 16.951], [3.176, 3.179, 19.547], [6.716, 6.928, 23.418], [3.216, 6.929, 23.417], [7.379, 1.829, 19.281], [8.466, 8.078, 23.838], [4.966, 10.883, 23.77], [-0.109, 6.023, 14.923], [1.465, 5.636, 23.792], [4.968, 4.261, 22.324], [3.021, 3.545, 17.59], [8.966, 7.006, 19.883], [0.61, 3.718, 15.526], [-0.283, 6.928, 23.416], [9.83, 6.05, 17.763], [3.215, 5.669, 21.838], [-0.282, 1.672, 23.406], [6.632, 8.693, 18.387], [6.982, 5.467, 18.334], [4.437, 1.623, 19.572], [-0.284, 5.67, 21.836], [4.967, 5.637, 23.792], [6.718, 5.67, 21.837], [5.894, 1.573, 15.126], [-0.283, 3.147, 22.028], [8.47, 10.881, 23.771], [1.466, 8.078, 23.836], [1.126, 6.922, 19.526], [3.217, 8.392, 22.021], [-0.284, 8.392, 22.02], [8.467, 9.508, 22.303], [8.522, 9.799, 20.147], [5.796, 3.39, 17.557], [1.469, 4.261, 22.323], [8.468, 2.821, 23.845], [6.717, 8.392, 22.02], [6.719, 3.146, 22.029], [4.378, 9.576, 15.268], [7.902, 6.558, 16.145], [-0.195, 8.48, 19.568], [4.97, 2.821, 23.845], [1.468, 10.883, 23.771], [1.512, 4.197, 20.207], [1.908, 1.59, 18.938], [3.212, 10.917, 21.818], [3.024, 1.882, 12.932], [2.689, 5.706, 16.051], [2.275, 7.85, 15.275], [6.552, 9.77, 13.216], [9.805, 1.695, 19.681], [9.524, 8.425, 14.968], [8.956, 10.474, 13.483], [8.589, 4.153, 20.183], [-0.098, 3.691, 18.067], [9.562, 8.63, 17.782], [2.429, 5.127, 13.652], [3.525, 7.058, 19.803], [5.823, 10.994, 17.522], [7.248, 0.873, 16.26], [0.59, 5.036, 13.473], [4.59, 4.255, 12.923], [3.87, 8.467, 13.106], [6.195, 6.176, 11.729]]}, "run_times": ["melt and quench of 2 cells with the learned potential PET-MAD, 64 runs (162 atoms): 2,706 to 5,179 s each on 4 vCPUs (AMD EPYC, Intel Xeon).", "r²SCAN relaxation, 128 runs (162 atoms): 121 to 1,333 s each on 16 vCPUs (AMD EPYC, Intel Xeon).", "HSE06 single point, 4 runs (162 atoms): 609 to 1,243 s each on 16 vCPUs (AMD EPYC, Intel Xeon)."]}